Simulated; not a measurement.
{"formula": "Nb2MoCo", "space_group": "P4/mmm", "property": "magnetic ground state among collinear orders", "method": {"name": "r²SCAN", "program": "dft", "known_error": "On metals of V to Ni other than oxides and halides in our tests, it told rightly whether a magnet has a net moment or is an antiferromagnet in 82 of 96, made strong magnets' net moments 14% too large on average, and gave moments to 13 of 22 that have no magnetic order. Its competing phases and elements may have used any of our builds. Put on one zero, their energies agreed within 0.13 meV per atom in nine of ten, but about one magnetic run in fifty ended in another state."}, "notes": ["The moments are spins alone, and a site's is that within a sphere whose radius is about 0.4 of its atom's shortest bond.", "The polarisation is averaged over about 0.1 eV.", "Moments that are too large can reverse the polarisation's sign, as they do in iron.", "r²SCAN puts the magnetic metals Cr, Fe and Co too low in energy beside many of their compounds, so one that has been made can seem unstable, most of all where that element is among its competing phases.", "In our tests r²SCAN made most magnetic metals' net moments too large, a few by over half. A weak moment can be several times too large, and even a large one may not be real."], "caution": "Some of these results are doubtful; see the notes after them.", "structure": {"cell": {"a": 3.195, "c": 6.151}, "sites": [["Nb", "2g", 0, 0, 0.2541], ["Mo", "1c", 0.5, 0.5, 0], ["Co", "1d", 0.5, 0.5, 0.5]], "relaxed_in": "r²SCAN", "starting_structure": "a calculated one from the Alexandria database"}, "values": {"magnetic_order": "ferromagnetic", "kind_of_order_is_decided_in_this_method": true, "net_moment_μB_per_formula_unit": 1.33, "magnetisation_T": 0.25, "site_moments_μB": {"Mo": -0.11, "Co": 1.6}, "spin_polarisation_at_fermi_level_percent": 56, "list_of_orders": [{"order": "parallel spins", "energy_meV_per_magnetic_atom": 0}, {"order": "spins opposed in none of the Co–Co pairs at 3.20 Å and all at 6.15 Å", "energy_meV_per_magnetic_atom": 10.5}, {"order": "spins opposed in 1/4 of the Co–Co pairs at 3.20 Å and none at 6.15 Å", "energy_meV_per_magnetic_atom": 12.1}, {"order": "spins opposed in half of the Co–Co pairs at 3.20 Å and none at 6.15 Å", "energy_meV_per_magnetic_atom": 35}, {"order": "spins opposed in all of the Co–Co pairs at 3.20 Å and none at 6.15 Å", "energy_meV_per_magnetic_atom": 41}]}, "ground_state": {"method": "r²SCAN", "program": "dft", "energy_above_hull_meV_per_atom": 33}, "notes_on_the_results": {"notes": ["By their coarse meshes of k-points, the list's energies can be several meV off.", "This is the lowest state found from eight collinear starts. The list's distances and energies, per Co, are from rougher runs with fewer k-points, on the structure relaxed from parallel spins. With the two compared states relaxed and with the full k-points, the best other state lies 7.6 meV per Co higher. The list leaves out further states, from +53 up."]}}